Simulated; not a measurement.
{"material": "amorphous Sb₁₉Se₄₇S₃₄", "nominal_atomic_percent": {"S": 34.0, "Sb": 19.0, "Se": 47.0}, "how_its_cells_were_made": "A learned potential (a NEP) cooled 6 melts of about 100 atoms (starting temperature 1200 K) at 0.7 K/ps, under 0.3 GPa, and another, PET-MAD, annealed them. VASP, in r²SCAN+rVV10 without spin, then relaxed each glass's atoms and volume at 0 K. The melts were cooled under a load, which was chosen to bring six trial glasses near their measured densities. So fast a quench leaves more disorder than a real glass has, and the composition may really crystallise or unmix.", "cell": "Number 3 of 6. One cell's values scatter about the glass's.", "atoms_in_the_cell": {"S": 33, "Sb": 18, "Se": 46}, "structure": {"method": "A learned potential's quench, last relaxed in r²SCAN+rVV10 by our DFT code.", "cubic_cell_side_angstrom": 14.129, "positions_angstrom": {"S": [[7.05, 7.64, 7.52], [3.47, 0.76, 3.89], [11.61, 12.02, 10.57], [3.72, 9.5, 9.35], [6.14, 11.95, 9.69], [0.55, 8.8, 0.8], [11.62, 7.02, 0.03], [2.09, 11.87, 12.28], [11.44, 4.57, 9.62], [8.34, 3.87, 3.45], [12.1, 7.72, 7.66], [3.22, 3.38, 1.25], [10.93, 8.44, 11.1], [5.76, 4.4, 7.47], [2.46, 4.67, 3.87], [12.85, 13.93, 2.5], [0.2, 1.96, 13.19], [2.13, 2.13, 12.49], [6.79, 3.24, 0.35], [8.26, 13.87, 14.1], [1.47, 7.92, 3.94], [13.31, 11.48, 7.54], [7.07, 1.37, 8.33], [6.26, 7.2, 1.31], [3.82, 12.94, 12.62], [2.87, 12.08, 6.63], [0.12, 10.91, 3.72], [7.46, 0.16, 12.32], [5.28, 11.18, 1.29], [3.61, 10.12, 1.84], [2.59, 13.16, 3.3], [6.88, 2.79, 6.86], [8.96, 0.35, 3.21]], "Sb": [[11.85, 9.8, 9.15], [0.51, 9.54, 5.73], [9.07, 12.19, 9.89], [3.77, 7.69, 1.19], [13.62, 13.14, 4.7], [12.75, 7.02, 12.01], [10.68, 2.94, 3.36], [3.88, 0.2, 7.02], [13.67, 6.64, 1.41], [10.76, 12.61, 2.81], [5.84, 7.11, 11.54], [13.37, 4.54, 5.6], [2.34, 6.6, 11.96], [10.9, 10.91, 12.85], [7.77, 6.18, 5.57], [6.81, 9.16, 3.81], [8.64, 4.7, 1.13], [5.4, 3.53, 2.34]], "Se": [[11.2, 12.5, 5.38], [8.49, 10.78, 11.98], [3.67, 7.36, 9.19], [10.63, 3.08, 0.75], [12.19, 8.59, 5.66], [4.51, 5.14, 12.52], [10.67, 4.75, 7.48], [10.47, 13.44, 13.95], [7.77, 2.33, 11.68], [5.48, 6.99, 4.69], [0.9, 5.28, 9.06], [0.89, 5.29, 13.79], [6.75, 10.66, 6.02], [3.7, 8.64, 12.93], [1.49, 1.42, 6.73], [11.48, 5.39, 4.06], [9.76, 9.64, 1.15], [0.33, 8.97, 12.69], [3.42, 1.5, 0.04], [0.62, 11.65, 9.22], [5.94, 9.85, 9.35], [8.81, 1.93, 9.64], [5.47, 0.92, 2.87], [13.34, 3.55, 9.58], [0.91, 0.56, 8.9], [7.77, 5.64, 10.42], [0.37, 9.35, 9.73], [6.33, 12.69, 4.91], [3.54, 11.55, 4.61], [5.37, 11.51, 13.23], [12.61, 2.03, 6.08], [0.58, 12.52, 13.75], [9.05, 7.96, 4.2], [8.37, 13.96, 5.22], [3.14, 0.12, 9.55], [8.47, 11.22, 2.34], [11.83, 10.18, 2.3], [2.8, 3.96, 9.36], [9.55, 10.42, 8.05], [10.36, 2.56, 6.7], [8.55, 7.42, 9.11], [2.12, 6.26, 5.31], [7.29, 7.93, 13.63], [0.63, 3.28, 3.78], [3.64, 3.57, 7.17], [13.6, 0.01, 12.46]]}}, "density": {"method": "The volume that VASP's r²SCAN+rVV10 gave after the learned potential's quench.", "known_error": "It was about 4% under the measured density in 32 chalcogenide glasses and films.", "g_per_cm3": 4.05}, "thermal_conductivity": {"method": "Calculated by the harmonic theory of Allen and Feldman, in r²SCAN+rVV10 without spin, by our plane-wave PAW DFT code. That relaxed the cell's atoms again at its volume, to 0.003 eV/Å, and found its force constants by perturbation theory, at 300 eV and Γ. They were interpolated to 4×4×4 wavevectors. The long-ranged forces of the Born charges are left out in this cell, where the filled and empty levels at that k-point, which may be a defect's, lie within 0.5 eV, and the levels there are smeared by 0.05 eV. A mode's diffusivity sums its couplings to the others by the heat flux, and we gave that sum's delta function a Gaussian's standard deviation of 0.43 meV, which is four spacings of the lower half of the modes. The modes have Bose–Einstein statistics, and the structure is frozen at every temperature. Anharmonicity, the long free paths of sound waves, any electrons' heat and a film's interfaces are left out.", "known_error": "It usually reads low, and it failed its check on changes. For about 35 chalcogenide glasses and films at room temperature, it gave a median of about 0.75 of the measured value, and 0.6 to 1.15 for eight in ten. Most bulk selenides read about 0.7, as did Ge₂Sb₂Te₅, the best-measured film, while one laboratory's films and two Te-rich glasses mostly read high. It followed the changes among bulk Ge–Ga–Se glasses, but among like tellurides it did worse than assuming none. Other temperatures are unchecked, and many such glasses soften or crystallise below 600 K.", "cautions": ["Some of these results are doubtful; see the notes after them."], "at_300_k_w_per_m_k": 0.13, "along_x_y_and_z_at_300_k_w_per_m_k": [0.14, 0.12, 0.13], "by_temperature_w_per_m_k": {"100 K": 0.12, "150 K": 0.126, "200 K": 0.128, "250 K": 0.129, "300 K": 0.13, "400 K": 0.131, "500 K": 0.131, "600 K": 0.131}, "notes_on_the_results": {"cautions": ["In this cell, some interpolated modes away from Γ are imaginary, and are left out."]}}, "run_times": ["r²SCAN+rVV10 relaxation, perturbation theory and Allen–Feldman sums in our DFT code (97 atoms): 861 s on 16 vCPUs (AMD EPYC)."]}